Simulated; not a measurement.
{"formula": "Ba2CuSbO6", "space_group": "I4/mmm", "property": "magnetic ground state among collinear orders", "method": {"name": "r²SCAN", "program": "dft", "known_error": "On oxides and halides that come out as metals without a U in our tests, it told rightly whether a magnet has a net moment or is an antiferromagnet in 25 of 44, and gave moments to 32 of 38 that have no magnetic order. Its competing phases and elements may have used any of our builds. Put on one zero, their energies agreed within 0.13 meV per atom in nine of ten, but about one magnetic run in fifty ended in another state."}, "notes": ["The values leave out spin–orbit coupling."], "caution": "Some of these results are doubtful; see the notes after them.", "values": {"magnetic_order": "none", "kind_of_order_is_decided_in_this_method": true, "net_moment_μB_per_formula_unit": 0.0}, "structure": {"cell": {"a": 5.537, "c": 8.876}, "sites": [["Ba", "4d", 0, 0.5, 0.25], ["Cu", "2a", 0, 0, 0], ["Sb", "2b", 0, 0, 0.5], ["O", "4e", 0, 0, 0.2834], ["O", "8h", 0.2403, 0.2403, 0]], "relaxed_in": "r²SCAN", "starting_structure": "a calculated one from the Alexandria database"}, "ground_state": {"method": "r²SCAN", "program": "dft", "energy_above_hull_meV_per_atom": 51}, "notes_on_the_results": {"notes": ["The crystal's relaxation began in space group C2/m with 10 atoms in the primitive cell, and ended within 0.03 Å of the higher symmetry of space group I4/mmm.", "No lower state came from starting with parallel or opposed spins.", "The ground state's bands, in r²SCAN, touch or overlap only slightly, and that functional can close a real gap."]}}